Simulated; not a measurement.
{"material": "amorphous La₅₆Al₃₃Zr₁₁ oxide", "nominal_atomic_percent": {"Al": 12.92, "La": 21.92, "O": 60.86, "Zr": 4.31}, "how_its_cells_were_made": "The learned potential PET-MAD-S 1.6 cooled 6 melts of about 100 atoms (starting temperature 3700 to 4000 K) at 82 to 87 K/ps, with its pressure corrected to DFT's, to 45% of their starting temperature, and then to 300 K in a few ps. VASP, in r²SCAN+rVV10 without spin, then relaxed each glass's atoms and volume at 0 K. Springs kept the hot anions from pairing. So fast a quench leaves more disorder than a real glass has, and the composition may really crystallise or unmix.", "cell": "Number 6 of 6. One cell's values scatter about the glass's.", "atoms_in_the_cell": {"Al": 12, "La": 22, "O": 61, "Zr": 5}, "structure": {"method": "A learned potential's quench, last relaxed in r²SCAN+rVV10 by our DFT code.", "cubic_cell_side_angstrom": 11.375, "positions_angstrom": {"Al": [[9.39, 6.74, 9.15], [3.88, 11.24, 7.55], [2.28, 1.71, 2.92], [6.71, 10.38, 6.94], [7.38, 4.04, 2.15], [10.48, 6.58, 5.08], [3.02, 4.22, 4.44], [8.06, 7.47, 6.47], [3.85, 4.93, 9.75], [7.42, 1.95, 0.24], [6.21, 1.35, 8.79], [2.07, 7.05, 5.37]], "La": [[3.83, 7.05, 2.01], [0.33, 4.62, 7.38], [7.52, 4.38, 7.83], [9.35, 3.08, 4.51], [4.62, 7.45, 7.95], [10.85, 1.12, 1.52], [2.03, 1.65, 10.02], [4.15, 3.42, 1.1], [0.65, 4.88, 2.19], [2.51, 9.53, 11.07], [7.92, 10.29, 2.19], [0.98, 9.04, 7.64], [6.28, 5.55, 4.48], [5.78, 1.58, 4.63], [0.56, 9.39, 3.05], [3.95, 3.18, 7.35], [6.71, 6.33, 11.26], [10.06, 4.1, 10.77], [4.15, 9.44, 4.47], [9.58, 10.53, 5.67], [1.23, 0.93, 5.84], [9.68, 1.11, 8.74]], "O": [[9.97, 5.97, 0.9], [6.35, 10.39, 0.22], [7.84, 9.09, 7.05], [7.47, 1.98, 9.84], [2.43, 5.35, 5.64], [2.32, 7.85, 3.81], [7.69, 4.13, 5.65], [5.14, 5.07, 8.57], [10.48, 3.23, 2.36], [3.33, 0.3, 0.05], [10.99, 6.01, 9.34], [11.05, 1.82, 10.51], [3.05, 4.94, 2.84], [5.15, 7.6, 3.93], [7.27, 0.02, 5.66], [11.0, 6.9, 3.41], [1.82, 7.42, 0.76], [7.44, 7.73, 1.57], [6.07, 8.13, 9.74], [8.51, 0.96, 1.19], [1.67, 2.58, 7.68], [0.44, 7.14, 6.11], [8.29, 5.53, 9.8], [2.29, 10.9, 8.21], [9.08, 10.66, 10.55], [3.68, 3.25, 10.13], [3.72, 0.8, 6.04], [1.98, 2.8, 4.31], [10.64, 4.84, 5.29], [6.2, 2.39, 7.38], [4.49, 0.98, 8.76], [5.01, 9.94, 7.01], [9.86, 10.86, 3.36], [5.82, 10.88, 3.18], [8.84, 8.14, 10.07], [3.74, 9.54, 1.82], [4.01, 1.47, 2.76], [5.87, 4.97, 1.95], [0.49, 10.42, 0.56], [2.84, 7.94, 9.4], [3.02, 8.15, 6.37], [7.0, 11.12, 8.54], [10.29, 1.4, 5.99], [10.6, 10.59, 7.85], [1.33, 0.32, 3.3], [2.39, 5.37, 8.84], [8.92, 7.49, 4.9], [7.88, 3.66, 0.53], [9.93, 8.8, 1.61], [4.23, 5.77, 11.23], [9.82, 3.49, 8.37], [9.22, 6.61, 7.43], [7.19, 2.74, 3.28], [0.56, 10.02, 5.39], [4.61, 3.77, 5.06], [5.76, 1.74, 0.72], [8.3, 5.23, 3.08], [1.01, 4.79, 11.3], [1.81, 2.5, 1.42], [6.54, 6.61, 6.58], [0.38, 8.42, 9.95]], "Zr": [[10.38, 9.28, 11.09], [1.4, 6.53, 10.31], [9.18, 6.94, 2.34], [4.8, 11.37, 1.39], [7.31, 9.67, 10.0]]}}, "density": {"method": "The volume that VASP's r²SCAN+rVV10 gave after the learned potential's quench.", "known_error": "It was 4% from the measured density (root mean square) in 45 oxide glasses and dense films.", "g_per_cm3": 5.43}, "thermal_conductivity": {"method": "Calculated by the harmonic theory of Allen and Feldman, in r²SCAN+rVV10 without spin, by our plane-wave PAW DFT code. That relaxed the cell's atoms again at its volume, to 0.003 eV/Å, and found its force constants by perturbation theory, at 500 eV and Γ. They were interpolated to 4×4×4 wavevectors, with the long-ranged forces of the Born charges. A mode's diffusivity sums its couplings to the others by the heat flux, and we gave that sum's delta function a Gaussian's standard deviation of 0.98 meV, which is four spacings of the lower half of the modes. The modes have Bose–Einstein statistics, and the structure is frozen at every temperature. Anharmonicity, the long free paths of sound waves, any electrons' heat and a film's interfaces are left out.", "known_error": "It usually reads low, and it failed its check on films. For about 55 bulk oxide glasses at room temperature, it gave a median 0.8 of the measured value, and 0.65 to 1.1 for eight in ten. About a quarter of those were measured as diffusivities, which we multiplied by our own heat capacities. For 19 oxide and nitride films the median was 0.8 too, but that range was 0.5 to 1.6, and it predicted the changes between one laboratory's films no better than assuming none. In–Zn and In–Ga–Zn oxides read 0.45 to 0.75, and no oxide of Hf or Zr could be checked. Other temperatures are nearly unchecked, and the cold values can be much lower still, as Si₃N₄'s was at 100 K.", "cautions": ["Some of these results are doubtful; see the notes after them."], "at_300_k_w_per_m_k": 0.819, "along_x_y_and_z_at_300_k_w_per_m_k": [0.802, 0.831, 0.825], "by_temperature_w_per_m_k": {"100 K": 0.45, "150 K": 0.6, "200 K": 0.702, "250 K": 0.771, "300 K": 0.819, "400 K": 0.877, "500 K": 0.909, "600 K": 0.928}, "notes_on_the_results": {"cautions": ["In this cell, some interpolated modes away from Γ are imaginary, and are left out."]}}, "dielectric_response": {"method": "Perturbation theory in r²SCAN+rVV10 by our DFT code, on a shifted 2×2×2 mesh, with the ions' part from the harmonic modes at Γ. One soft mode can dominate that part in a cell.", "known_error": "These weren't themselves checked against measurements. In 356 oxide cells both constants were a median 2% above those of a method in VASP, whose static constant erred by about 25% against measured oxides. That one was 1.6 to 1.8 times too high for five of nine films with much La or Zr, and only 0.4 to 0.6 of the four highest measured constants, those of Nb₂O₅, SrTa₂O₆, LaLuO₃ and a bismuth borate.", "electronic_dielectric_constant": 3.91, "static_dielectric_constant": 21.4, "mean_born_charges_e": {"Al": 2.65, "La": 4.08, "O": -2.38, "Zr": 4.74}}, "run_times": ["r²SCAN+rVV10 relaxation, perturbation theory with a field and Allen–Feldman sums in our DFT code (100 atoms): 628 s on 16 vCPUs (AMD EPYC)."]}